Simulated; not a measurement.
{"formula": "BaAl2O(BO3)2", "space_group": "R32", "property": "lattice thermal conductivity", "of": {"temperature_K": 600}, "method": {"name": "the phonons' Boltzmann equation with three-phonon, four-phonon and isotope scattering, and wave-like tunnelling between branches, on forces from r²SCAN", "program": "The DFT code, phono3py 4.13 and FourPhonon 1.3, with our own scripts for the force constants", "known_error": "In our tests near 300 K, some in PBEsol, crystals that were too anharmonic for this method or had imaginary modes came out at 0.3 to 4 times the measured value."}, "notes": ["The crystal is taken as perfectly ordered, and any mixing of its elements on one kind of site, as in a solid solution, would usually lower the conductivity, and greatly if their masses differ widely.", "An element's sites are numbered in the order in which the structure lists them.", "Wavevectors q are in the reciprocal axes of the conventional cell.", "The remaining notes are on the crystal's structure and ground state.", "The gap in r²SCAN is typically 20 to 30% too narrow, by our tests."], "caution": "Some of these results are doubtful; see the notes after them.", "values": {"conductivity_W_per_m_K": null}, "structure": {"cell": {"a": 5.022, "c": 24.519}, "sites": [["Ba", "3a", 0, 0, 0], ["Al", "6c", 0, 0, 0.4315], ["B", "6c", 0, 0, 0.2632], ["O", "3b", 0, 0, 0.5], ["O", "18f", 0.0269, 0.5748, 0.9328]], "relaxed_in": "r²SCAN", "starting_structure": "a calculated one from the Materials Project"}, "ground_state": {"method": "r²SCAN", "program": "dft", "energy_above_hull_meV_per_atom": 18, "magnetic_order": "none"}, "notes_on_the_results": {"notes": ["The conductivity isn't settled, since the calculation gives its phonons a mean width of 18.9% of their frequencies, counting none as over 100%, which is too wide for the method, whose limit is 8%. That width may be the method's error, since the crystal has stiff bonds, with phonons up to 1406 cm⁻¹, and where such bonds swing, as in a molecular ion, this method can overstate four-phonon scattering. Without four-phonon scattering, whose calculated rates are unsure once they are so high, the mean width would be 5.8%. The fitted force constants give no imaginary phonon.", "The solution itself came to 1.16 W/(m K), as a mean over directions. That and the figures below may be far off, and count as no values. In our tests, crystals that were too anharmonic mostly came out at 0.4 to 0.9 times their measured conductivities, but CuI at 4 times. The force constants were fitted to the forces in 118 randomly displaced supercells, with Born charges found by perturbation theory with r²SCAN.", "By direction, the solution came to 1.32 W/(m K) in the plane of a and b, and 0.82 along c.", "The heat capacity is 2.34 MJ/(m³ K). In displacements as large as classical thermal motion's, the cubic forces are 19% of the harmonic ones. The strongest bonds set that figure, which says little of a loosely held atom. Over all the modes, most of which carry little heat, the phonons' widths are on average 18.9% of their frequencies, and would be 5.8% without four-phonon scattering. Four-phonon collisions make 52% of the scattering of those that carry the heat.", "Half of the heat is carried by phonons below 180 cm⁻¹, and nine tenths below 510, in a spectrum that reaches 1406 and whose widest gap runs from 781 to 1060. Half is carried by free paths of over 0.43 nm, in modes that hold 12% of the heat capacity. Half is carried by phonons that are faster than 2.5 km/s, and half by those that live longer than 0.16 ps. These medians follow whichever modes still carry the heat, so more scattering can raise them.", "By frequency, in steps of 100 cm⁻¹ from zero, the shares of the heat are 30, 24, 16, 8, 10, 4 and 2%, with 5% above 700. By branch, counted from the lowest at each wavevector, the first 6 carry 9, 6, 6, 4, 4 and 2%, and the other 30 together 68%.", "These are the 8 modes with the largest shares of the heat on this mesh of 729 wavevectors, each with its number of equivalent wavevectors, its frequency, speed and lifetime, and their joint share: branch 1 at q = (1/9, 0, 1/3), ×6, 26 cm⁻¹, 3.6 km/s, 1.6 ps, 1.9%; branch 5 at q = (1/9, 0, 0), ×6, 65 cm⁻¹, 6.4 km/s, 0.41 ps, 1.9%; branch 1 at q = (1/9, 0, 0), ×6, 17 cm⁻¹, 2.1 km/s, 1.8 ps, 0.9%; branch 1 at q = (1/9, 0, 2/3), ×6, 36 cm⁻¹, 2.9 km/s, 1.4 ps, 0.8%; branch 4 at q = (0, 0, 2/3), ×2, 56 cm⁻¹, 5.8 km/s, 1.0 ps, 0.6%; branch 3 at q = (0, 0, 1/3), ×2, 28 cm⁻¹, 6.2 km/s, 0.81 ps, 0.5%; branch 1 at q = (1/9, 1/9, 1/3), ×12, 35 cm⁻¹, 2.5 km/s, 0.62 ps, 0.5%; branch 2 at q = (1/9, 0, 2/3), ×6, 42 cm⁻¹, 3.1 km/s, 0.75 ps, 0.5%. The modes nearest Γ also stand for the longer waves that the mesh misses, so their shares, and those of the lowest frequencies, depend on the mesh. The four-phonon rates are sampled at random, so the lifetime and share of a mode that is scattered mostly that way can be far off.", "It would be 74% higher without four-phonon scattering, the same with one isotope of each element, and 1% lower by relaxation times, which treat every collision as resisting the flow. Tunnelling between modes gives 68% of it, or 0.79 W/(m K), which is left out of the shares of the heat above. In grains of 100 nm, whose walls scatter every phonon, it is 1.15 W/(m K), or 99% as much. Of the heat in those grains, tunnelling aside, half is carried below 181 cm⁻¹ and nine tenths below 510, and the lowest three branches carry 22%. With the bulk crystal's tunnelling, the conductivity within such a grain is 1.32 W/(m K) along a, 1.32 along b and 0.82 along c. Tunnelling isn't calculated again for the mean values without four-phonon scattering, with one isotope of each element and in grains, but is held at 0.79 W/(m K).", "By the fitted force constants, the lowest optical mode at Γ is 41 cm⁻¹, with 81% of its kinetic energy on O (61% on O2 and 20% on O1) and 11% on Al; and the lowest mode of the waves that double the cell, at q = (0, 0, 3/2), is 18 cm⁻¹, moving the atoms mostly perpendicular to c, with 41% of its kinetic energy on O (41% on O2), 39% on Ba and 12% on Al. Under 40 cm⁻¹ the fit can be off by tens of cm⁻¹, and can hide a weak instability.", "At 600 K its phonons are strongly damped. Heat then also shifts their frequencies, which is left out, and can change the value by a third or more. The widths and the four-phonon share may be too high, and the conductivity too low, since the crystal has stiff bonds, with phonons up to 1406 cm⁻¹, and where such bonds swing, as in a molecular ion, this method can overstate four-phonon scattering.", "In its harmonic spectrum, by frozen waves, a mode at Γ or on the zone's boundary is too soft, beside the calculation's noise, to be sure of its frequency or that it's real."]}, "run_times": {"this_property": ["Drawing of randomly displaced supercells: 2 s on 4 vCPUs (AMD EPYC).", "r²SCAN single point, 62 runs: from 8 s (36 atoms, 6 k-points) to 25 s (60 atoms, 4 k-points) on 4 vCPUs (AMD EPYC), summing to 17 min.", "r²SCAN single point, 60 runs: from 6 s (60 atoms, 6 k-points) to 15 s (60 atoms, 2×2×2 k-mesh) on 16 vCPUs (AMD EPYC), summing to 8.8 min.", "r²SCAN DFPT permittivity and Born charges with their ground state (12 atoms, 64 k-points, further k-points of its own for the field's response): 9 s on 16 vCPUs (AMD EPYC).", "phono3py and FourPhonon, phonon Boltzmann transport with three-phonon scattering and randomly sampled four-phonon processes, after a fit of force constants to given forces (12 atoms, 729 three-phonon q-points): 3.6 min on 16 vCPUs (AMD EPYC).", "Together these used 4.5 vCPU-hours."]}}